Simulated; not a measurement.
{"formula": "C14H16N2NiO6", "space_group": "P2_1/c", "property": "relaxed structure and formation energy", "method": {"name": "r²SCAN+rVV10", "program": "dft", "known_error": "On molecular and organic crystals with hydrogen in our tests, none with a Hubbard U, it put 14 formation energies 0.1 eV per atom below their measured enthalpies, and made volumes 5% too small, on average. Its competing phases and elements may have used any of our builds. Put on one zero, their energies agreed within 0.13 meV per atom in nine of ten, but about one magnetic run in fifty ended in another state."}, "notes": ["The hull is built from a list of measured and predicted phases of these elements, in the same method. Most of those were relaxed by a learned potential and then loosely by DFT, which in a few left the potential's cell as it was.", "In our tests the cohesive energies of 22 transition metals missed by 0.4 eV per atom on average, and a compound carries its elements' errors in proportion.", "The formation energy leaves out zero-point energy, which matters with so much hydrogen.", "The cohesive energy is relative to free atoms, and not to free molecules.", "An organic compound can lie far above the hull and still keep, since its bonds change only over high barriers.", "The groups are judged by their atoms' distances, and leave out bonds to metals.", "A label such as H1 counts that element's sites, in the structure's order.", "The formation energy is relative to N₂ molecules, H₂ molecules, ferromagnetic fcc Ni, graphite and O₂ molecules.", "Our list of phases has no other structure of this formula, so none was compared.", "Without a U, the gap in r²SCAN+rVV10 of a compound with moments on an open d shell can be several times too narrow.", "r²SCAN+rVV10 can choose the wrong magnetic order, or give one to a crystal that really has none."], "caution": "Some of these results are doubtful; see the notes after them.", "values": {"formation_energy_eV_per_atom": -0.417, "energy_above_hull_meV_per_atom": 137, "cohesive_energy_eV_per_atom": 4.95, "band_gap_eV": 2.58, "gap_is_direct": false, "least_direct_gap_eV": 2.63, "density_g_per_cm3": 1.85, "volume_Å3_per_atom": 8.44, "magnetic_order": "ferromagnetic", "kind_of_order_is_decided_in_this_method": false, "net_moment_μB_per_formula_unit": 2.0, "covalent_groups_of_non_metals_per_formula_unit": {"C7H6NO2": 2, "H2O": 2}, "dimensions_of_bonding": 0, "is_polar": false, "nearest_neighbours_Å": {"H–O": 0.98, "H–C": 1.08, "C–O": 1.26, "N–C": 1.34, "Ni–O": 2.05}, "neighbours": {"N": "2 C at 1.34 Å (119° apart) and 1 Ni at 2.05 Å", "H1": "1 O at 0.99 Å, facing 1 O at 1.75 Å (O–H···O 169°)", "H2": "1 O at 0.98 Å, facing 1 O at 1.79 Å (O–H···O 167°)", "H3, H4, H5, H6, H7 and H8": "1 C at 1.08 to 1.10 Å", "Ni": "4 O (2 at 2.05 and 2 at 2.10 Å) and 2 N at 2.05 Å [NiO₄N₂ octahedron, angles 86 to 94°]", "C1": "2 O at 1.26 Å (124° apart) and 1 C at 1.52 Å", "C2": "2 H at 1.09 and 1.10 Å (109° apart) and 2 C at 1.50 and 1.52 Å (C–C–C 116°)", "C3, C6 and C7": "1 H at 1.08 to 1.09 Å and 2 C at 1.38 to 1.39 Å (C–C–C 118 to 120°)", "C4": "1 H at 1.08 Å, 1 N at 1.34 Å and 1 C at 1.38 Å (N–C–C 123°)", "C5": "1 N at 1.34 Å and 2 C at 1.39 and 1.50 Å", "O1": "1 C at 1.26 Å and 1 Ni at 2.05 Å (C–O–Ni 126°)", "O2": "2 H at 0.98 and 0.99 Å (107° apart) and 1 Ni at 2.10 Å", "O3": "1 C at 1.26 Å"}, "lowest_mixture_of_other_formulas": [{"formula": "C", "share_of_atoms": 0.346}, {"formula": "H2O", "space_group": "R-3", "share_of_atoms": 0.231, "formation_energy_eV_per_atom": -1.067, "structure_is_from": "the Materials Project"}, {"formula": "(NH4)2CO3·H2O", "space_group": "Pnma", "share_of_atoms": 0.218, "formation_energy_eV_per_atom": -0.855, "structure_is_from": "OQMD"}, {"formula": "NH3·H2O", "space_group": "Pbca", "share_of_atoms": 0.179, "formation_energy_eV_per_atom": -0.675}, {"formula": "Ni", "share_of_atoms": 0.026}], "energy_above_that_mixture_meV_per_atom": 137}, "structure": {"cell": {"a": 8.159, "b": 6.999, "c": 12.786, "beta": 115.64}, "sites": [["N", "4e", 0.2784, -0.0028, 0.0755], ["H", "4e", 0.0441, 0.1133, 0.2111], ["H", "4e", 0.0536, 0.7072, 0.8656], ["H", "4e", 0.1986, 0.04, 0.792], ["H", "4e", 0.2281, 0.1179, 0.6028], ["H", "4e", 0.2734, 0.7115, 0.1079], ["H", "4e", 0.3854, 0.0518, 0.5473], ["H", "4e", 0.3536, 0.7291, 0.8645], ["H", "4e", 0.3889, 0.1707, 0.3076], ["Ni", "2a", 0, 0, 0], ["C", "4e", 0.1285, 0.1561, 0.422], ["C", "4e", 0.2859, 0.1589, 0.5429], ["C", "4e", 0.3456, 0.0307, 0.8299], ["C", "4e", 0.3623, 0.6701, 0.6143], ["C", "4e", 0.3792, 0.1527, 0.0825], ["C", "4e", 0.4317, 0.6427, 0.3702], ["C", "4e", 0.451, 0.1911, 0.8381], ["O", "4e", 0.0041, 0.2213, 0.8967], ["O", "4e", 0.0155, 0.1775, 0.1365], ["O", "4e", 0.1293, 0.0274, 0.3531]], "relaxed_in": "r²SCAN+rVV10", "before_relaxation": {"source": "a measured one from the Crystallography Open Database", "space_group": "P2_1/c", "cell": {"a": 8.335, "b": 7.1, "c": 13.063, "beta": 115.47}, "sites": [["N", "4e", 0.2763, 0.0026, 0.0755], ["H", "4e", 0.037, 0.115, 0.199], ["H", "4e", 0.0446, 0.726, 0.8646], ["H", "4e", 0.2324, 0.027, 0.8017], ["H", "4e", 0.2358, 0.1165, 0.595], ["H", "4e", 0.2945, 0.7324, 0.1113], ["H", "4e", 0.3655, 0.066, 0.5412], ["H", "4e", 0.3764, 0.7438, 0.8703], ["H", "4e", 0.4014, 0.2054, 0.3129], ["Ni", "2a", 0, 0, 0], ["C", "4e", 0.1232, 0.1579, 0.4228], ["C", "4e", 0.2792, 0.158, 0.5407], ["C", "4e", 0.3558, 0.0201, 0.8328], ["C", "4e", 0.3617, 0.661, 0.6151], ["C", "4e", 0.3731, 0.157, 0.0808], ["C", "4e", 0.4417, 0.6483, 0.3734], ["C", "4e", 0.4558, 0.1788, 0.839], ["O", "4e", 0.003, 0.2209, 0.901], ["O", "4e", 0.0074, 0.1722, 0.1348], ["O", "4e", 0.1221, 0.0328, 0.355]]}}, "measured": ["Measured at an unlisted temperature: a = 8.335 Å, b = 7.100 Å, c = 13.063 Å and β = 115.47° (Zhou et al., Acta Crystallographica E, 2010; COD 2227456). The relaxed volume is 5.7% smaller. In the measured cell, the relaxed fractional coordinates put every atom but H within 0.11 Å of its measured place, and every H within 0.28 Å. A measured place of H is often rough, above all where it was found with X-rays, which hardly see H and put it too near the atom that it is bonded to."], "notes_on_the_results": {"notes": ["DFT reaches this structure both by itself and after a learned potential has taken the relaxation's first steps. No distortion of lower symmetry was looked for, except any that an order of spins or orbitals brings, so the crystal may be unstable against one.", "The lowest orders that were compared lie within 1 meV per magnetic atom of each other, so in this method the crystal would order only below about 10 K, if at all, unless other pairs of spins couple more strongly.", "Its volume ends 6% smaller than in the measured structure from which it began. The calculation leaves out thermal and zero-point expansion.", "The strongest bonds, judged by their lengths, form separate NiC₁₄O₆N₂H₁₆ groups, and the shortest contact between those is H–O at 1.75 Å. Between atoms other than H it is O–O at 2.72 Å.", "The magnetic order is undecided, since the lowest states are too close to rank with confidence.", "The band gap is indirect, from Γ to the zone-boundary point k = (0.5, 0, 0). Both edges of the gap belong to the majority spin. The least direct gap within one spin lies at the zone-boundary point k = (0.5, 0, 0). Here k is in the reciprocal axes of the conventional cell."]}, "run_times": {"relaxation_and_ground_state": ["The learned potential PET-OMat, first guess at the structure, which DFT may not use (78 atoms): 47 s on 4 vCPUs (AMD EPYC).", "r²SCAN+rVV10 single point, 15 runs: from 6 s (78 atoms, 18 k-points, spin-polarised, light settings) to 32 s (156 atoms, 9 k-points, spin-polarised, light settings) on 16 vCPUs, summing to 3.7 min.", "r²SCAN+rVV10 relaxation, 5 runs (78 atoms, spin-polarised): from 18 s (60 k-points, 2 steps) to 1.8 min (12 k-points, 16 steps) on 16 vCPUs, summing to 5.2 min.", "r²SCAN+rVV10 single point with band energies, 3 runs (78 atoms, 60 k-points, spin-polarised): from 30 s (bands at 28 k-points) to 2.0 min (bands at 45 k-points) on 16 vCPUs, summing to 3.4 min.", "Together these used 3.4 vCPU-hours."]}}